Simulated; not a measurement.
{"formula": "ZnSiF6", "space_group": "P-31c", "property": "band gap", "method": {"name": "HSE06, without phonons or spin–orbit coupling, but for the values that name the coupling", "program": "dft"}, "notes": ["HSE06's band edges were sought on its k-mesh, at points where the ground state's bands lie at or near their edges, and where its own levels pointed to a narrower gap. So a place that symmetry doesn't fix is usually taken from those bands, and is only rough.", "Coordinates of k are in the reciprocal axes of the conventional cell."], "caution": "The crystal's structure or ground state is in some doubt; see the notes after the results.", "structure": {"cell": {"a": 4.743, "c": 8.795}, "sites": [["Zn", "2c", "1/3", "2/3", 0.25], ["Si", "2b", 0, 0, 0], ["F", "12i", 0.0194, 0.3008, 0.1113]], "relaxed_in": "r²SCAN", "starting_structure": "a calculated one from the Alexandria database"}, "values": {"band_gap_eV": 8.45, "gap_type": "indirect", "valence_top_at": "near k = (0.67, −0.33, 0.07)", "conduction_bottom_at": "Γ", "least_direct_gap_eV": 8.71, "least_direct_gap_at": "Γ", "band_gap_with_spin_orbit_eV": 8.44}, "ground_state": {"method": "r²SCAN", "program": "dft", "energy_above_hull_meV_per_atom": 13, "band_gap_eV": 6.76, "magnetic_order": "none"}, "notes_on_the_results": {"notes": ["The gap with spin–orbit coupling is HSE06's, less the 0.01 eV that the coupling takes from the gap in r²SCAN on this structure.", "The remaining notes are on the crystal's structure and ground state.", "The crystal lies 13 meV per atom above another structure of this formula, one built by analogy with a form of ZnSnF₆, in space group R-3."], "on_the_method": {"known_error": "In our tests on 19 halides to which it gave over 6 eV, HSE06 was 2 eV narrower than the measured gap on average."}}, "run_times": {"this_property": ["HSE06 single point with band energies (16 atoms, 48 k-points, bands at 3 k-points): 16 s on 16 vCPUs (AMD EPYC).", "r²SCAN+SOC single point with band energies (16 atoms, 75 k-points, with a search for the band edges over many further k-points): 9 s on 16 vCPUs (AMD EPYC).", "Together these used 6.7 vCPU-minutes.", "Of these, the runs added for a study of the band edges with spin–orbit coupling (methods run: r²SCAN+SOC) used 2.4 vCPU-minutes.", "A calculation may also rest on runs that weren't added for it."]}}